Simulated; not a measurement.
{"formula": "Mg2HfNbN4", "space_group": "P2/m", "property": "plasma frequency and Fermi velocity", "method": {"name": "r²SCAN", "program": "The DFT code and BoltzTraP2 26.3.1", "known_error": "In our tests on 28 metals, its plasma frequencies missed the measured ones by 13% in the median and were mostly too high, most of all in the magnets Fe and FeSn, at 1.7 and 2.6 times the measured."}, "notes": ["BoltzTraP2 interpolated the bands from 666 irreducible k-points. The sums over the Fermi surface are at 300 K, without spin–orbit coupling. The plasma frequency is Drude's, unscreened. All electrons are taken to have one mean free path λ, which isn't calculated. Correlations that make electrons heavier are left out."], "structure": {"cell": {"a": 5.415, "b": 3.111, "c": 5.428, "beta": 109.21}, "sites": [["Mg", "1a", 0, 0, 0], ["Mg", "1e", 0.5, 0.5, 0], ["Hf", "1f", 0, 0.5, 0.5], ["Nb", "1g", 0.5, 0, 0.5], ["N", "2m", 0.2521, 0, 0.7395], ["N", "2n", 0.2545, 0.5, 0.2578]], "relaxed_in": "r²SCAN", "starting_structure": "a calculated one from the Alexandria database"}, "values": {"plasma_frequency_eV": 4.02, "rms_fermi_velocity_1e5_m_per_s": 5.54, "resistivity_times_mean_free_path_1e-16_ohm_m2": 17.4, "lowest_plasma_frequency_eV": 2.92, "highest_plasma_frequency_eV": 4.88, "resistivity_times_mean_free_path_along_best_axis_1e-16_ohm_m2": 12.1, "resistivity_times_mean_free_path_along_worst_axis_1e-16_ohm_m2": 30.2}, "ground_state": {"method": "r²SCAN", "program": "dft", "energy_above_hull_meV_per_atom": 72, "magnetic_order": "none"}, "notes_on_the_results": {"notes": ["The plasma frequency is 4.88 eV along b, 4.00 at 4° from a and 2.92 at 4° from the normal to the ab plane, with a root mean square of 4.02. On their own k-mesh, these sums have 0.22 states per eV and atom at the Fermi level.", "The resistivity times λ is 12.1 × 10⁻¹⁶ Ω m² along b, 17.7 at 4° from a and 30.2 at 4° from the normal to the ab plane, with a harmonic mean of 17.4."]}, "run_times": {"this_property": ["r²SCAN single point with band energies, 3 runs (8 atoms, 540 k-points): from 5 s (bands at 241 k-points) to 13 s (bands at 666 k-points) on 16 vCPUs, summing to 29 s.", "BoltzTraP2, band interpolation and Boltzmann transport, 2 runs (8 atoms, 2 bands): 3 s (241 irreducible k-points) and 4 s (666 irreducible k-points) on 4 vCPUs (AMD EPYC).", "Together these used 8.2 vCPU-minutes."]}}